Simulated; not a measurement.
{"formula": "LiEu2RuO6", "space_group": "P2_1/c", "property": "relaxed structure and formation energy", "method": {"name": "r²SCAN", "program": "dft", "known_error": "On oxides and halides in our tests, it missed measured formation enthalpies by 0.07 eV per atom and volumes by 1% on average. Its competing phases and elements may have used any of our builds. Put on one zero, their energies agreed within 0.13 meV per atom in nine of ten, but about one magnetic run in fifty ended in another state."}, "notes": ["A learned potential took the relaxation's first steps, and DFT finished it. No distortion of lower symmetry was looked for, except any that an order of spins or orbitals brings, so the crystal may be unstable against one.", "The hull is built from a list of measured and predicted phases of these elements, in the same method. Most of those were relaxed by a learned potential and then loosely by DFT, which in a few left the potential's cell as it was.", "In our tests the cohesive energies of 22 transition metals missed by 0.4 eV per atom on average, and a compound carries its elements' errors in proportion.", "A label such as O1 counts that element's sites, in the structure's order.", "Our list of phases has no other structure of this formula, so none was compared.", "The relaxed crystal is itself among the listed phases, one from the Materials Project.", "r²SCAN puts Eu's filled 4f levels too high, which narrows the gap of a compound of divalent Eu or closes it, and its volume can be 5% too small. It also binds trivalent Eu too weakly, by about 0.6 eV for each Eu atom beyond its usual error, in our test against measurement.", "Its gap is called direct or indirect in the zone of the magnetic cell, which is twice as large as the crystal's primitive cell and folds its bands.", "Beside the open 4f shell of trivalent Ce, Eu or Yb, the gap in r²SCAN usually opens at the 4f levels, and was 4 to 8 times too narrow in our tests on five oxides.", "The calculation leaves out spin–orbit coupling, which is strong on Ru, and can change or remove the moments, and with them the order and any gap.", "r²SCAN can choose the wrong magnetic order, or give one to a crystal that really has none."], "caution": "Some of these results are doubtful; see the notes after them.", "values": {"formation_energy_eV_per_atom": -2.375, "energy_above_hull_meV_per_atom": 0, "cohesive_energy_eV_per_atom": 5.3, "band_gap_eV": 0.16, "gap_is_direct": false, "least_direct_gap_eV": 0.18, "density_g_per_cm3": 7.26, "volume_Å3_per_atom": 11.62, "magnetic_order": "antiferromagnetic", "kind_of_order_is_decided_in_this_method": true, "net_moment_μB_per_formula_unit": 0.0, "dimensions_of_bonding": 3, "is_polar": false, "nearest_neighbours_Å": {"Ru–O": 1.94, "Li–O": 2.0, "Eu–O": 2.3}, "neighbours": {"Li": "6 O (2 at 2.00, 2 at 2.13 and 2 at 2.15 Å) [LiO₆ octahedron]", "Eu": "8 O at 2.30 to 2.66 Å [1 more O at 3.20 Å]", "Ru": "6 O (4 at 1.94 and 2 at 1.95 Å) [RuO₆ octahedron]", "O1": "1 Ru at 1.94 Å, 1 Li at 2.15 Å and 3 Eu (1 at 2.32, 1 at 2.57 and 1 at 2.66 Å)", "O2": "1 Ru at 1.95 Å, 1 Li at 2.13 Å and 3 Eu (1 at 2.35, 1 at 2.60 and 1 at 2.65 Å)", "O3": "1 Ru at 1.94 Å, 1 Li at 2.00 Å and 2 Eu at 2.30 and 2.37 Å"}, "shortest_distances_of_other_pairs_Å": {"Li–Eu": 3.11, "Eu–Ru": 3.12, "Li–Ru": 3.8, "Eu–Eu": 3.86}, "lowest_mixture_of_other_formulas": [{"formula": "Eu3RuO7", "space_group": "Cmcm", "share_of_atoms": 0.733, "formation_energy_eV_per_atom": -2.577, "structure_is_from": "the Materials Project"}, {"formula": "Li3RuO4", "space_group": "P2/c", "share_of_atoms": 0.267, "formation_energy_eV_per_atom": -1.808, "structure_is_from": "the Materials Project"}], "energy_above_that_mixture_meV_per_atom": -3}, "structure": {"cell": {"a": 5.391, "b": 5.669, "c": 9.288, "beta": 125.05}, "sites": [["Li", "2a", 0, 0, 0], ["Eu", "4e", 0.2422, 0.0642, 0.7493], ["Ru", "2d", 0.5, 0, 0.5], ["O", "4e", 0.154, 0.1764, 0.4552], ["O", "4e", 0.2775, 0.7053, 0.4529], ["O", "4e", 0.346, 0.0295, 0.2535]], "relaxed_in": "r²SCAN", "before_relaxation": {"source": "a calculated one from the Alexandria database", "space_group": "P2_1/c", "cell": {"a": 5.482, "b": 5.747, "c": 9.443, "beta": 125.1}, "sites": [["Li", "2a", 0, 0, 0], ["Eu", "4e", 0.2354, 0.0637, 0.748], ["Ru", "2d", 0.5, 0, 0.5], ["O", "4e", 0.1632, 0.185, 0.4555], ["O", "4e", 0.2692, 0.7143, 0.4505], ["O", "4e", 0.3489, 0.0289, 0.2573]]}}, "notes_on_the_results": {"notes": ["Through its 6 O, Li shares faces with 2 Eu, edges with 4 Eu, and corners with 2 Eu and 6 Ru. Through its 8 O, Eu shares faces with 1 Li and 1 Ru, edges with 2 Li, 4 Eu and 2 Ru, and corners with 1 Li, 6 Eu and 1 Ru. Through its 6 O, Ru shares faces with 2 Eu, edges with 4 Eu, and corners with 6 Li and 2 Eu.", "The formation energy is relative to bcc Li, distorted bcc Eu (antiferromagnetic in r²SCAN), hcp Ru and O₂ molecules.", "Its Eu has a moment of about 6 μB, which marks it as trivalent, or nearly so. The real trivalent ion has no moment in its ground state, since its orbital moment, which is left out here, cancels its spin. r²SCAN also puts its one empty majority-spin 4f level at or just above the Fermi level, which closes any real gap or makes it far too narrow.", "Against the structure on which the magnetic orders were first compared, the lowest one's relaxation shifts atoms by up to 0.08 Å."]}, "run_times": {"relaxation_and_ground_state": ["The learned potential PET-OMat, first guess at the structure, which DFT may not use (20 atoms): 12 s on 4 vCPUs (AMD EPYC).", "r²SCAN single point (20 atoms, 36 k-points, spin-polarised): 49 s on 4 vCPUs (Intel Xeon).", "r²SCAN single point, 26 runs (spin-polarised): from 14 s (20 atoms, 120 k-points, light settings) to 1.9 min (40 atoms, 210 k-points) on 16 vCPUs (Intel Xeon), summing to 19 min.", "r²SCAN relaxation, 5 runs (spin-polarised): from 29 s (20 atoms, 168 k-points, 7 steps) to 2.1 min (20 atoms, 168 k-points, 10 steps) on 16 vCPUs, summing to 5.4 min.", "r²SCAN single point with band energies, 3 runs (40 atoms, 210 k-points, spin-polarised): from 81 s (bands at 11 k-points) to 3.4 min (bands at 49 k-points) on 16 vCPUs (Intel Xeon), summing to 7.9 min.", "Together these used 8.6 vCPU-hours."]}}